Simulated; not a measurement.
{"formula": "C2H7CeO8S", "space_group": "P-1", "property": "electric field gradients and quadrupole couplings", "method": {"name": "r²SCAN+rVV10", "program": "dft", "known_error": "In our tests on 74 crystals, none a known magnet or with a U, 83 quadrupole couplings lay typically 10% from the measured ones, but small ones can be far off, and in four salts with nearly degenerate d orbitals Fe's Mössbauer splittings were mostly 1.6 to 3 times too large."}, "notes": ["The gradients are for atoms at rest. Vzz is the tensor's principal value of largest size. A coupling is the size of eQVzz/h, for the isotope's tabulated quadrupole moment Q (Stone, IAEA, INDC(NDS)-0833, 2021). A site's number counts its element's sites in the structure's order.", "Spin–orbit coupling is left out, which can move the gradients at and beside Ce. In our tests it moved some heavy elements' by next to nothing, and Bi's in Bi₂Se₃ by over half.", "The gradients are those of the magnetic state, whose order, uneven filling of the orbitals or slight distortion can give a site a gradient or an asymmetry that the structure's symmetry forbids. Where it makes a site's atoms differ, the largest is given. An NQR line leaves out the hyperfine field of that order, which would split it.", "Our tests had no ²H. Where water or a CH₃, NH₃ or NH₄ group turns, a measured coupling is an average, and can be far smaller.", "The remaining notes are on the crystal's structure and ground state.", "r²SCAN leaves the 4f electron of trivalent Ce at the Fermi level, which can make an insulator a metal. A partly filled 4f shell has several states in r²SCAN, and a calculation can end in one that is up to 0.1 eV per atom above the lowest.", "r²SCAN+rVV10 can choose the wrong magnetic order, or give one to a crystal that really has none."], "caution": "Some of these results are doubtful; see the notes after them.", "values": {"sites": {"Ce": {"Vzz_1e21_V_per_m2": null}, "H1": {"Vzz_1e21_V_per_m2": 3.4, "asymmetry": 0.11, "isotope": "2H", "quadrupole_coupling_size_MHz": 0.235, "highest_NQR_line_MHz": 0.183}, "H2": {"Vzz_1e21_V_per_m2": 3.13, "asymmetry": 0.1, "isotope": "2H", "quadrupole_coupling_size_MHz": 0.216, "highest_NQR_line_MHz": 0.168}, "H3": {"Vzz_1e21_V_per_m2": 3.61, "asymmetry": 0.14, "isotope": "2H", "quadrupole_coupling_size_MHz": 0.25, "highest_NQR_line_MHz": 0.196}, "H4": {"Vzz_1e21_V_per_m2": 3.62, "asymmetry": 0.13, "isotope": "2H", "quadrupole_coupling_size_MHz": 0.25, "highest_NQR_line_MHz": 0.196}, "H5": {"Vzz_1e21_V_per_m2": 2.79, "asymmetry": 0.05, "isotope": "2H", "quadrupole_coupling_size_MHz": 0.193, "highest_NQR_line_MHz": 0.147}, "H6": {"Vzz_1e21_V_per_m2": 2.71, "asymmetry": 0.04, "isotope": "2H", "quadrupole_coupling_size_MHz": 0.187, "highest_NQR_line_MHz": 0.142}, "H7": {"Vzz_1e21_V_per_m2": 2.82, "asymmetry": 0.05, "isotope": "2H", "quadrupole_coupling_size_MHz": 0.195, "highest_NQR_line_MHz": 0.148}, "C1": {"Vzz_1e21_V_per_m2": 4.37, "asymmetry": 0.58}, "C2": {"Vzz_1e21_V_per_m2": 1.11, "asymmetry": 0.37}, "O1": {"Vzz_1e21_V_per_m2": -12.0, "asymmetry": 0.89, "Vzz_axis": "at 88° to the line to its nearest atom, an H", "isotope": "17O", "quadrupole_coupling_size_MHz": 7.41, "highest_NQR_line_MHz": 2.0}, "O2": {"Vzz_1e21_V_per_m2": 13.6, "asymmetry": 0.06, "Vzz_axis": "towards a neighbouring S", "isotope": "17O", "quadrupole_coupling_size_MHz": 8.43, "highest_NQR_line_MHz": 2.53}, "O3": {"Vzz_1e21_V_per_m2": -10.8, "asymmetry": 0.89, "Vzz_axis": "at 90° to its shortest bond (to C)", "isotope": "17O", "quadrupole_coupling_size_MHz": 6.67, "highest_NQR_line_MHz": 1.8}, "O4": {"Vzz_1e21_V_per_m2": -11.3, "asymmetry": 0.77, "Vzz_axis": "at 89° to its shortest bond (to C)", "isotope": "17O", "quadrupole_coupling_size_MHz": 7.01, "highest_NQR_line_MHz": 1.93}, "O5": {"Vzz_1e21_V_per_m2": 13.6, "asymmetry": 0.21, "Vzz_axis": "towards a neighbouring S", "isotope": "17O", "quadrupole_coupling_size_MHz": 8.43, "highest_NQR_line_MHz": 2.51}, "O6": {"Vzz_1e21_V_per_m2": -14.0, "asymmetry": 0.77, "Vzz_axis": "at 89° to the line to its nearest atom, an H", "isotope": "17O", "quadrupole_coupling_size_MHz": 8.69, "highest_NQR_line_MHz": 2.39}, "O7": {"Vzz_1e21_V_per_m2": 13.1, "asymmetry": 0.16, "Vzz_axis": "towards a neighbouring S", "isotope": "17O", "quadrupole_coupling_size_MHz": 8.14, "highest_NQR_line_MHz": 2.43}, "O8": {"Vzz_1e21_V_per_m2": 13.7, "asymmetry": 0.02, "Vzz_axis": "towards a neighbouring S", "isotope": "17O", "quadrupole_coupling_size_MHz": 8.47, "highest_NQR_line_MHz": 2.54}, "S": {"Vzz_1e21_V_per_m2": -0.99, "asymmetry": 0.87, "isotope": "33S", "quadrupole_coupling_size_MHz": 1.66, "highest_NQR_line_MHz": 0.929}}}, "structure": {"cell": {"a": 6.809, "b": 6.959, "c": 8.677, "alpha": 111.6, "beta": 89.48, "gamma": 107.33}, "sites": [["Ce", "2i", 0.1216, 0.3542, 0.1343], ["H", "2i", 0.0724, 0.9805, 0.7046], ["H", "2i", 0.1117, 0.1992, 0.43], ["H", "2i", 0.1803, 0.6927, 0.5103], ["H", "2i", 0.4042, 0.6893, 0.4542], ["H", "2i", 0.437, 0.958, 0.3378], ["H", "2i", 0.4211, 0.0571, 0.8339], ["H", "2i", 0.5001, 0.1769, 0.2633], ["C", "2i", 0.2643, 0.886, 0.1116], ["C", "2i", 0.4566, 0.0021, 0.2292], ["O", "2i", -0.0004, 0.1769, 0.3475], ["O", "2i", 0.1617, 0.5207, 0.7298], ["O", "2i", 0.1762, 0.6847, 0.0767], ["O", "2i", 0.1869, 0.9833, 0.0418], ["O", "2i", 0.2059, 0.2576, 0.8375], ["O", "2i", 0.2561, 0.635, 0.4175], ["O", "2i", 0.3168, 0.2504, 0.5709], ["O", "2i", 0.4966, 0.4553, 0.1739], ["S", "2i", 0.2972, 0.3945, 0.7407]], "relaxed_in": "r²SCAN+rVV10", "starting_structure": "a measured one from the Crystallography Open Database"}, "ground_state": {"method": "r²SCAN+rVV10", "program": "dft", "energy_above_hull_meV_per_atom": 34, "magnetic_order": "ferromagnetic", "kind_of_order_is_decided_in_this_method": false}, "notes_on_the_results": {"notes": ["In 10²¹ V/m², Vzz comes out as +3.26 (asymmetry 0.78) at Ce. That isn't given as a value, since the f shell may be partly filled, and this calculation can't be relied on for which of its orbitals are filled.", "By Löwdin's projections, O5's p orbital along the axis of Vzz holds 1.44 electrons, and the two across it 1.78 each on average; O6's p orbital along the axis of Vzz holds 1.93 electrons, and the two across it 1.56 each on average; O8's p orbital along the axis of Vzz holds 1.44 electrons, and the two across it 1.79 each on average. These counts move charge from anions to cations, so they compare only between sites with like neighbours, and to about 0.03 electron. In our tests such counts followed large changes of a gradient, but not always those of about 10%.", "Where the asymmetry is near 1, Vzz's sign and axis say little.", "The remaining notes are on the crystal's structure and ground state.", "One compound that might be among its lowest competing phases, Ce₂(SO₄)₃·4H₂O (space group P2_1/c, with 116 atoms in its primitive cell), went uncalculated, so the energy above the hull may be too low.", "The magnetic order is undecided, since the lowest states are too close to rank with confidence.", "The magnetic order is in doubt, since the runs that ranked the orders may have filled the orbitals differently.", "Beside the open 4f shell of trivalent Ce, the gap in r²SCAN+rVV10 usually opens at the 4f levels, and one of this size was typically a third of HSE06's in our tests."]}, "run_times": {"this_property": ["r²SCAN+rVV10 single point with electric field gradients (38 atoms, 120 k-points, spin-polarised): 11 min on 16 vCPUs (AMD EPYC).", "r²SCAN+rVV10 single point (38 atoms, 120 k-points, spin-polarised): 12 min on 16 vCPUs (AMD EPYC).", "Together these used 6.2 vCPU-hours."]}}